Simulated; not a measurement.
{"formula": "NiPt(NH3)4(C2O4)2·4H2O", "space_group": "I222", "property": "magnetic ordering temperature, exchange couplings and magnons", "method": {"name": "r²SCAN+U+rVV10 (U = 2.4 eV on Ni) fit to collinear orders' energies, with a classical Monte Carlo", "program": "The DFT code and UppASD 6.0.2", "known_error": "On oxides and fluorides with a U it was mostly too low, and came within a quarter of the measured ordering temperature for 7 of 9 in our first test but only 1 of 11 in a second, where it gave 0.1 to 2 times the measured one, and it was far too high for a ferromagnetic iodide."}, "notes": ["These values belong to the calculated collinear order, which may well not be the real one, and another order would have others.", "The couplings are from the energies of collinear orders, with the relaxed crystal held. 8 runs were made, in cells of up to 84 atoms. The k-meshes have 18 to 25 points.", "The model leaves out anisotropy, which can hold a collinear order against a small gain.", "The Curie–Weiss temperature is much rougher than an ordering temperature, and can have the wrong sign where couplings compete.", "A coupling's neighbours are the number of such pairs that an atom of its first site has, on average.", "With the same couplings, quantum spins S would have mean-field and Curie–Weiss temperatures (S + 1)/S times as large as these classical ones.", "With a U the couplings and magnons may still be too strong. Classical spins order too low, which can hide that in the temperature.", "The values leave out spin–orbit coupling.", "The remaining notes are on the crystal's structure and ground state.", "In our tests on oxides of divalent Mn or Ni, the gap in r²SCAN with a U was mostly too narrow, by up to 1.8 eV.", "With spin–orbit coupling a gap in r²SCAN+U+rVV10 is usually too narrow, so it needn't be nearer the real one than the gap without.", "r²SCAN+U+rVV10 can choose the wrong magnetic order, or give one to a crystal that really has none."], "caution": "Some of these results are doubtful; see the notes after them.", "values": {"curie_temperature_K": null, "mean_field_temperature_K": null, "curie_weiss_temperature_K": -1.4, "model_keeps_the_order": false, "magnon_bandwidth_meV": null, "mean_spins_with_what_they_induce_μB": {"Ni": 2.0}, "chief_couplings": [{"pair": "Ni–Ni", "distance_Å": 7.07, "neighbours": 2, "J_meV": -0.19}, {"pair": "Ni–Ni", "distance_Å": 9.01, "neighbours": 8, "J_meV": 0.0}]}, "structure": {"cell": {"a": 7.075, "b": 7.098, "c": 14.968}, "sites": [["N", "8k", 0.2081, 0.0018, 0.5954], ["H", "8k", 0.0038, 0.3898, 0.6881], ["H", "8k", 0.14, 0.4988, 0.4456], ["H", "8k", 0.1502, 0.0127, 0.6578], ["H", "8k", 0.2019, 0.3861, 0.0887], ["H", "8k", 0.2099, 0.3829, 0.9055], ["Ni", "2a", 0, 0, 0], ["Pt", "2c", 0, 0, 0.5], ["C", "8k", 0.0041, 0.1098, 0.8206], ["O", "4e", 0.283, 0, 0], ["O", "4j", 0, 0.5, 0.3516], ["O", "8k", 0.0025, 0.1896, 0.8965], ["O", "8k", 0.0121, 0.1883, 0.7468]], "relaxed_in": "r²SCAN+U+rVV10 (U = 2.4 eV on Ni)", "starting_structure": "a calculated one from the Open Quantum Materials Database"}, "ground_state": {"method": "r²SCAN+U+rVV10", "program": "dft", "energy_above_hull_meV_per_atom": 47, "magnetic_order": "ferromagnetic", "kind_of_order_is_decided_in_this_method": false}, "notes_on_the_results": {"notes": ["They are fitted to E = −Σ J e·e over pairs of unit vectors, so a positive J favours parallel spins. There are 3 couplings, out to 9.0 Å, which take in those of longer bonds. Of the couplings, 1 is too small to tell from none, and taken as none. The fit misses the energies by 0.00 meV per spin, where those energies span 0.37 meV per spin. One of the orders lies 0.37 meV per spin below the calculated order.", "All of one atom's couplings add up to: Ni −0.37 meV.", "Cooled in UppASD, the model ends in a spiral or canted state, 0.37 meV per spin below this order. In that state the Ni–Ni pairs at 7.07 Å that are parallel in this order have a mean cosine of −1.00, and the Ni–Ni pairs at 9.01 Å that are parallel in this order have a mean cosine of 0.00.", "In a classical Monte Carlo (UppASD) it is disordered even at a twenty-fifth of the 1.4 K of mean field, so no ordering temperature or magnons are given. Its couplings of over a twentieth of the strongest join the spins only into chains.", "The remaining notes are on the crystal's structure and ground state.", "The magnetic order is undecided, since the lowest states are too close to rank with confidence. The spins lie 7.1 Å or more apart and hardly couple, so they would be paramagnetic at all but the lowest temperatures."]}, "run_times": {"this_property": ["r²SCAN+U+rVV10 single point, 8 runs (84 atoms, spin-polarised): from 18 s to 45 s (both of those: 25 k-points) on 16 vCPUs, summing to 4.1 min.", "UppASD, classical Heisenberg Monte Carlo temperature scan with the model's ground state (1 spin and 5 couplings per cell, supercells of some thousands of spins): 13 s on 16 vCPUs (AMD EPYC).", "Together these used 70 vCPU-minutes."]}}